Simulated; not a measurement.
{"formula": "Gd2Mn2O7", "space_group": "Fd-3m", "property": "band gap", "method": {"name": "HSE06, without phonons or spin–orbit coupling", "program": "dft", "known_error": "In our tests on 44 magnetic insulators of 3d metals, HSE06 missed the measured gap, mostly an edge of absorption, by 0.7 eV on average, and was usually too wide."}, "notes": ["HSE06 with spin–orbit coupling isn't set up here for magnets.", "The remaining notes are on the crystal's structure and ground state.", "r²SCAN+U can choose the wrong magnetic order, or give one to a crystal that really has none."], "caution": "The crystal's structure or ground state is in some doubt; see the notes after the results.", "values": {"band_gap_eV": 2.41, "gap_type": "direct", "valence_top_at": "Γ", "conduction_bottom_at": "Γ", "least_direct_gap_eV": 2.41, "band_gap_with_spin_orbit_eV": null, "sizes_of_the_largest_moments_within_atomic_spheres_μB": {"Gd": 6.82, "Mn": 2.74}}, "structure": {"origin_choice": 2, "cell": {"a": 10.007}, "sites": [["Gd", "16c", 0, 0, 0], ["Mn", "16d", 0.5, 0.5, 0.5], ["O", "8a", 0.125, 0.125, 0.125], ["O", "48f", 0.4236, 0.125, 0.125]], "relaxed_in": "r²SCAN+U (U = 1.7 eV on Mn)", "starting_structure": "a guess, made by putting other elements into another crystal's structure, and relaxing or resizing it with learned potentials"}, "ground_state": {"method": "r²SCAN+U", "program": "dft", "energy_above_hull_meV_per_atom": 0, "band_gap_eV": 1.37, "magnetic_order": "ferromagnetic"}, "notes_on_the_results": {"notes": ["Both edges belong to the majority spin.", "The remaining notes are on the crystal's structure and ground state.", "The gap depends on the magnetic order: on the k-points of the final runs in r²SCAN+U, an order with opposed spins at +6.5 meV per Gd or Mn atom has a gap about 0.4 eV wider than the given order's."]}, "run_times": {"this_property": ["HSE06 single point with band energies (22 atoms, 3×3×3 k-mesh, bands at 3 k-points, spin-polarised): 57 s on 16 vCPUs (Intel Xeon)."]}}